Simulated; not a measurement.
{"formula": "HgCdSeS", "space_group": "R3m", "property": "surface energy and band edges", "of": {"face": "(1 0 -1 4)", "terminations": ["Cd, with SeS at 1.45 Å beneath it as cut", "Hg, with SeS at 1.45 Å beneath it as cut"]}, "method": {"name": "r²SCAN+rVV10 on a slab", "program": "dft"}, "notes": ["The cut breaks 5.6 Hg–Se (2.64 Å), 2.8 Cd–S (2.56 Å) and 2.8 Cd–Se (2.65 Å) bonds per nm², for the two new faces together.", "The slab's two sides differ, so its energy and stress are their means, and any pair of numbers is in the order of the terminations.", "The slab is bare and stoichiometric. A learned potential (PET-OMat) chose its cut and starting positions, from which r²SCAN+rVV10 relaxed it, with its middle held.", "The values leave out spin–orbit coupling.", "The remaining notes are on the crystal's structure and ground state.", "The ground state's two gaps alone don't show whether spin–orbit coupling has inverted the bands."], "caution": "Some of these results are doubtful; see the notes after them.", "values": {"mean_surface_energy_J_per_m2": null, "ionisation_energy_eV": null, "electron_affinity_eV": null}, "structure": {"cell": {"a": 4.239, "c": 20.782}, "sites": [["Hg", "3a", 0, 0, 0], ["Cd", "3a", 0, 0, 0.4917], ["Se", "3a", 0, 0, 0.6192], ["S", "3a", 0, 0, 0.1227]], "relaxed_in": "r²SCAN+rVV10", "starting_structure": "a calculated one from the Alexandria database", "slab": {"atoms": 28, "thickness_A": 21.0, "surface_cell": {"a": 4.24, "b": 8.48, "gamma": 90.0}}}, "ground_state": {"method": "r²SCAN+rVV10", "program": "dft", "energy_above_hull_meV_per_atom": 37, "magnetic_order": "none"}, "notes_on_the_results": {"notes": ["More than 3.5 Å below the face, neighbouring atoms move 0.5 Å against each other as the slab relaxes, so it may no longer be a piece of this crystal. So its figures are unreliable, and none is given as a value.", "The remaining notes are on the crystal's structure and ground state.", "In r²SCAN+rVV10, a gap as narrow as this crystal's is often half the real one, or less."], "on_the_method": {"known_error": "None applies, since it gives no value."}}, "run_times": {"this_property": ["The learned potential PET-OMat, first guess at the structure, which DFT may not use (4 atoms): 7 s on 4 vCPUs (Intel Xeon).", "The learned potential PET-OMat, screening and relaxations of candidate slabs, 4 runs (at most 128 atoms): from 33 s (1 face) to 4.4 min (12 faces) on 16 vCPUs, summing to 6.8 min.", "r²SCAN+rVV10 relaxation in a fixed cell, 8 runs (cell with vacuum): from 31 s (28 atoms, 9 k-points, 6 steps) to 97 s (40 atoms, 12 k-points, 6 steps) on 16 vCPUs (AMD EPYC), summing to 8.4 min.", "r²SCAN+rVV10 single point, 22 runs: from 23 s (28 atoms, 8 k-points, cell with vacuum) to 4.0 min (56 atoms, 49 k-points, cell with vacuum) on 16 vCPUs (AMD EPYC), summing to 26 min.", "r²SCAN+rVV10 single point, 7 runs: from 15 s (4 atoms, 256 k-points) to 1.8 min (4 atoms, 2,002 k-points) on 4 vCPUs (AMD EPYC), summing to 5.5 min.", "r²SCAN+rVV10 single point with band energies, 4 runs (cell with vacuum): from 78 s (28 atoms, 28 k-points, bands at 26 k-points) to 1.8 min (40 atoms, 21 k-points, bands at 21 k-points) on 16 vCPUs (AMD EPYC), summing to 6.0 min.", "r²SCAN+rVV10 single point with band energies (4 atoms, 196 k-points, bands at 1 k-point): 10 s on 4 vCPUs (AMD EPYC).", "HSE06 single point with band energies, 2 runs (4 atoms, 196 k-points): 17 s (bands at 1 k-point) and 19 s (bands at 3 k-points) on 16 vCPUs (AMD EPYC).", "HSE06 single point, 3 runs (28 atoms, cell with vacuum): from 13 min (9 k-points) to 20 min (8 k-points) on 16 vCPUs, summing to 49 min.", "Together these used 26 vCPU-hours.", "These runs were for 7 cuts of its faces together."]}}